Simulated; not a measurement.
{"formula": "HgGaBr", "space_group": "P3m1", "property": "optical response and colour of a metal", "method": {"name": "r²SCAN+rVV10", "program": "dft", "known_error": "In our tests on 21 metals, its reflectance near 633 nm missed the measured one by 4 percentage points in the median, but by 19 to 28 in copper, TiN and AuAl₂, and in an earlier test by 38 in VN."}, "notes": ["The spectrum is that of independent particles, without local fields or spin–orbit coupling. The free electrons' damping isn't calculated, but taken as 0.1 eV. The transitions between bands are smeared by 0.1 eV, and their lifetimes, which would smooth peaks and dips, are left out.", "A reflectance is a flat surface's at normal incidence, and the colour is that of its mirror reflection in daylight. They and ε are means over polarisations. The film is free-standing and has that mean ε, and the sunlight is AM1.5G. The sphere is far smaller than the wavelength, and a value for a range is a mean over photon energy.", "Local fields would change ε most for light polarised perpendicular to its layers."], "caution": "Some of these results are doubtful; see the notes after them.", "values": {"unscreened_plasma_energy_of_free_electrons_eV": null, "polarisation_of_plasmon_and_onset": "none, as they are those of the mean ε", "lowest_plasmon_eV": null, "interband_onset_eV": 1.46, "reflectance_percent": {"450 nm": 43, "550 nm": 41, "633 nm": 37, "650 nm": 37}, "permittivity_at_633_nm": {"ε1": 16, "ε2": 4.4}, "interband_ε2": {"0.5 eV": 0.0, "0.75 eV": 0.0, "1 eV": 0.0, "1.25 eV": 0.01, "1.5 eV": 1.5, "2 eV": 4.8, "3 eV": 17, "5 eV": 6.1}, "colour_CIELAB": {"L*": 70, "a*": -2, "b*": -4, "C*": 4}, "sunlight_absorbed_by_an_opaque_piece_percent": 64, "daylight_through_a_10_nm_film_percent": 36, "width_of_hyperbolic_range_eV": 0.0, "absorption_of_a_small_sphere_in_water_um2_per_um3": {"400 to 700 nm": 5.5, "700 to 1350 nm": 0.39}, "mean_interband_ε2_from_800_to_2500_nm": 0.2}, "structure": {"cell": {"a": 4.327, "c": 5.238}, "sites": [["Hg", "1a", 0, 0, 0], ["Ga", "1b", "1/3", "2/3", 0.2795], ["Br", "1c", "2/3", "1/3", 0.5667]], "relaxed_in": "r²SCAN+rVV10", "starting_structure": "a calculated one from the Alexandria database"}, "ground_state": {"method": "r²SCAN+rVV10", "program": "dft", "energy_above_hull_meV_per_atom": 139, "magnetic_order": "none"}, "notes_on_the_results": {"notes": ["In this method it is a semimetal, whose few free carriers depend on how the Fermi level is smeared. Their plasma energy comes out about 0.2 eV, which is too rough to count as a value, and the plasmon gets none either.", "Up to 8 eV, the mean ε₂ of the transitions between bands has a local peak of 19 at 3.2 eV. It first reaches 1 at 1.46 eV.", "At 633 nm, depending on the polarisation, it reflects 40% across c and 31% along c, a contrast of 10 points by the unrounded values.", "Between 0.5 and 5 eV, a small sphere of it in water absorbs with its most prominent peak at 4.64 eV, where its cross-section for each volume is 85 μm² per μm³ and ε is −2.2 + 4.4i for the polarisation that absorbs most. The sphere's plasmon needs ε₁ near −3.5 and a small ε₂.", "From 3.34 eV to 4.10 eV, ε₁ is negative for one polarisation and positive for another, and that is the widest of several such stretches. But to count as hyperbolic it has to be larger in size than ε₂ in both, and no such range is 0.05 eV wide. Within that stretch it comes nearest at 3.91 eV, where ε is −4.4 + 12i across c and 6.6 + 18i along c.", "The remaining notes are on the crystal's structure and ground state.", "The ground state's bands, in r²SCAN+rVV10, touch or overlap only slightly, and that functional can close a real gap."]}, "run_times": {"this_property": ["r²SCAN+rVV10 single point with independent-particle optics (3 atoms, 900 k-points, 44 bands, k·p interpolation between the k-points): 37 s on 4 vCPUs (Intel Xeon)."]}}